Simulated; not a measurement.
{"formula": "Ag2CuSiTe4", "space_group": "I-4", "property": "relaxed structure and formation energy", "method": {"name": "r²SCAN+rVV10", "program": "dft", "known_error": "On compounds with a large volume per atom in our tests, it missed measured formation enthalpies by 0.06 eV per atom and volumes by 1.7% on average. Its competing phases and elements may have used one too. Put on one zero, their energies agreed within 0.13 meV per atom in nine of ten, but about one magnetic run in fifty ended in another state."}, "notes": ["A learned potential took the relaxation's first steps, and DFT finished it. No distortion of lower symmetry was looked for, except any that an order of spins or orbitals brings, so the crystal may be unstable against one.", "The values with spin–orbit coupling rest on a further run, with no atom moved. All the others leave it out.", "The hull is built from a list of measured and predicted phases of these elements, in the same method. Most of those were relaxed by a learned potential and then loosely by DFT, which in a few left the potential's cell as it was.", "In our tests the cohesive energies of 22 transition metals missed by 0.4 eV per atom on average, and a compound carries its elements' errors in proportion.", "The states at the Fermi level are averaged over about 0.1 eV.", "A label such as Ag1 counts that element's sites, in the structure's order.", "The formation energy is relative to fcc Ag, fcc Cu, diamond Si and trigonal Te.", "Our list of phases has no other structure of this formula, so none was compared."], "structure": {"cell": {"a": 6.202, "c": 11.744}, "sites": [["Ag", "2a", 0, 0, 0], ["Ag", "2c", 0, 0.5, 0.25], ["Cu", "2b", 0, 0, 0.5], ["Si", "2d", 0, 0.5, 0.75], ["Te", "8g", 0.2212, 0.252, 0.6237]], "relaxed_in": "r²SCAN+rVV10", "before_relaxation": {"source": "a calculated one from the Alexandria database", "space_group": "I-4", "cell": {"a": 6.272, "c": 12.022}, "sites": [["Ag", "2a", 0, 0, 0], ["Ag", "2c", 0, 0.5, 0.25], ["Cu", "2b", 0, 0, 0.5], ["Si", "2d", 0, 0.5, 0.75], ["Te", "8g", 0.221, 0.2524, 0.6241]]}}, "values": {"formation_energy_eV_per_atom": -0.072, "energy_above_hull_meV_per_atom": 19, "cohesive_energy_eV_per_atom": 3.24, "band_gap_eV": 0.0, "states_at_fermi_level_per_eV_per_atom": 0.75, "unenhanced_sommerfeld_coefficient_mJ_per_K2_per_mol_of_atoms": 1.76, "density_g_per_cm3": 6.01, "volume_Å3_per_atom": 28.24, "magnetic_order": "none", "formation_energy_with_spin_orbit_eV_per_atom": -0.069, "band_gap_with_spin_orbit_eV": 0.0, "states_at_fermi_level_with_spin_orbit_per_eV_per_atom": 0.67, "dimensions_of_bonding": 3, "is_polar": false, "nearest_neighbours_Å": {"Cu–Te": 2.54, "Si–Te": 2.54, "Ag–Te": 2.73}, "neighbours": {"Ag1": "4 Te at 2.73 Å [AgTe₄ tetrahedron, angles 106 to 116°]", "Ag2": "4 Te at 2.76 Å [AgTe₄ tetrahedron, angles 107 to 115°]", "Cu": "4 Te at 2.54 Å [CuTe₄ tetrahedron]", "Si": "4 Te at 2.54 Å [SiTe₄ tetrahedron]", "Te": "1 Cu at 2.54 Å, 1 Si at 2.54 Å and 2 Ag at 2.73 and 2.76 Å"}, "lowest_mixture_of_other_formulas": [{"formula": "Ag8SiTe6", "space_group": "Pmn2_1", "share_of_atoms": 0.469, "formation_energy_eV_per_atom": -0.085, "structure_is_from": "Alexandria"}, {"formula": "Cu3SiTe4", "space_group": "I-42m", "share_of_atoms": 0.333, "formation_energy_eV_per_atom": -0.115, "structure_is_from": "Alexandria"}, {"formula": "SiTe2", "space_group": "P2_1/c", "share_of_atoms": 0.156, "formation_energy_eV_per_atom": -0.082, "structure_is_by_analogy": true}, {"formula": "Te", "share_of_atoms": 0.042}], "energy_above_that_mixture_meV_per_atom": 19}, "notes_on_the_results": {"notes": ["Through its 4 Te, each Ag shares corners with 4 Ag (Ag–Te–Ag 102°), 4 Cu and 4 Si. Through its 4 Te, Cu shares corners with 8 Ag and 4 Si. Through its 4 Te, Si shares corners with 8 Ag and 4 Cu.", "The relaxed crystal is itself among the listed phases, one from Alexandria.", "No lower state came from starting with parallel or opposed spins."]}, "run_times": {"relaxation_and_ground_state": ["The learned potential PET-MAD, first guess at the structure, which DFT may not use (8 atoms): 12 s on 4 vCPUs (Intel Xeon).", "r²SCAN+rVV10 single point, 5 runs (8 atoms): from 11 s (36 k-points, spin-polarised) to 24 s (128 k-points, spin-polarised, light settings) on 4 vCPUs (AMD EPYC), summing to 92 s.", "r²SCAN+rVV10 single point, 3 runs: from 11 s (8 atoms, 432 k-points) to 21 s (16 atoms, 64 k-points, spin-polarised, light settings) on 16 vCPUs (AMD EPYC), summing to 48 s.", "r²SCAN+rVV10 relaxation (8 atoms, 200 k-points, 5 steps): 13 s on 16 vCPUs (AMD EPYC).", "r²SCAN+rVV10 single point with band energies (8 atoms, 200 k-points, bands at 162 k-points): 19 s on 16 vCPUs (AMD EPYC).", "r²SCAN+rVV10 single point with density of states (8 atoms, 75 k-points, 600-point k-mesh for the density of states): 10 s on 16 vCPUs (AMD EPYC).", "r²SCAN+rVV10+SOC single point with density of states (8 atoms, 75 k-points, 600-point k-mesh for the density of states): 30 s on 16 vCPUs (AMD EPYC).", "Together these used 39 vCPU-minutes."]}}